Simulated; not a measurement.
{"formula": "Gd2HfO5", "space_group": "C2/c", "property": "orbital make-up of the electronic states", "method": {"name": "r²SCAN, with Löwdin's projections of the states", "program": "our DFT code", "known_error": "In our tests on 61 crystals, our DFT code and VASP agreed within 0.05 eV on a centre and 1 point on a share nine times in ten, but another choice of orbitals often changes a share by 10 to 60% of itself, and typically moves a centre by 0.1 eV, or by 0.3 for an early metal's d and 0.7 for a metal's p."}, "notes": ["Our DFT code projects the states on free atoms' orbitals, made orthogonal by Löwdin's method, and our own script averages over energy, so counts and shares are approximate.", "A shell's centre is the mean energy of the middle 80% of its filled states, over all its element's atoms, and its marks are the means around their 10% and 90% points. Its count includes its share of the bonds, so a formally empty shell has one too.", "What a shell has below the lowest energy that is counted, as in the 2s bands of N, O and F, is left out, so its count can be short.", "r²SCAN puts Gd's filled 4f states about 3 eV too high, and its empty ones too low.", "Energies are from the valence-band top, and states are counted down to −12 eV. A shell may have gaps between its marks, so its centre is a mean and needn't be a level. Weight in a distant band can pull a mark far out, and the centre too.", "The shares of the highest filled and the lowest empty state are means over any states that are degenerate with them. Those within 0.3 eV can differ, since a flatter band nearby can outweigh that state.", "The rest of the states lies in shells that aren't named, such as most elements' outer s, or in no orbital, as between the atoms. At the lowest empty state it is so large that the named shells are a poor description. Most metals' empty p shells aren't projected on, so their neighbours' counts and shares take in part of that weight.", "The d shell of Gd is wide enough to take in part of the neighbours' states, so its weight in the filled states can be too high.", "These states are calculated without spin–orbit coupling, which would split Gd 4f and Hf 5d.", "The remaining notes are on the crystal's structure and ground state.", "The gap in r²SCAN is typically 20 to 30% too narrow, by our tests.", "r²SCAN can choose the wrong magnetic order, or give one to a crystal that really has none."], "caution": "The crystal's structure or ground state is in some doubt; see the notes after the results.", "values": {"filled_shells": {"Gd 5d": {"electrons_per_atom": 1.2, "centre_eV": -2.19, "lower_mark_eV": -3.4, "upper_mark_eV": -0.9}, "Gd 4f": {"electrons_per_atom": 7.1, "centre_eV": -1.99, "lower_mark_eV": -2.4, "upper_mark_eV": -1.2}, "Hf 5d": {"electrons_per_atom": 1.7, "centre_eV": -2.74, "lower_mark_eV": -3.5, "upper_mark_eV": -1.3}, "O 2p": {"electrons_per_atom": 4.9, "centre_eV": -1.71, "lower_mark_eV": -3.2, "upper_mark_eV": -0.4}}, "shares_within_0.3_eV_of_the_valence_band_top_percent": {"O 2p": 88, "Gd 4f": 7, "Gd 5d": 2, "Hf 5d": 1, "the rest": 2}, "shares_within_0.3_eV_of_the_conduction_band_bottom_percent": {"Gd 4f": 69, "Gd 5d": 12, "Hf 5d": 11, "O 2p": 3, "the rest": 6}, "shares_of_the_highest_filled_state_percent": {"O 2p": 91, "Gd 4f": 7, "Gd 5d": 1, "the rest": 2}, "shares_of_the_lowest_empty_state_percent": {"Gd 4f": 38, "Hf 5d": 6, "Gd 5d": 3, "O 2p": 1, "the rest": 52}}, "structure": {"cell": {"a": 12.011, "b": 5.507, "c": 7.67, "beta": 113.87}, "sites": [["Gd", "8f", 0.1426, 0.4878, 0.2624], ["Hf", "4a", 0, 0, 0], ["O", "4e", 0, 0.1704, 0.25], ["O", "8f", 0.0761, 0.3221, 0.9624], ["O", "8f", 0.1711, 0.1599, 0.6421]], "relaxed_in": "r²SCAN", "starting_structure": "a calculated one from the Alexandria database"}, "ground_state": {"method": "r²SCAN", "program": "our DFT code", "energy_above_hull_meV_per_atom": 60, "magnetic_order": "antiferromagnetic"}, "notes_on_the_results": {"notes": ["The remaining notes are on the crystal's structure and ground state.", "Another structure of this formula, one from the Materials Project in space group Pnma, lies 11 meV per atom below the crystal."]}, "run_times": {"this_property": ["Our DFT code, r²SCAN single point with density of states (16 atoms, 100 k-points, 968-point k-mesh for the density of states, spin-polarised): 2.6 min on 16 vCPUs (AMD EPYC)."]}}